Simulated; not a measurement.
{"formula": "Na3Sr(CO3)(PO4)", "space_group": "P2_1", "property": "Pockels effect", "method": {"name": "r²SCAN perturbation theory for χ⁽²⁾, the Raman tensors, the Born charges and the vibrations at Γ, in a clamped cell at 0 K and at low optical frequency", "program": "The DFT code, with our own scripts for combining those by Veithen, Gonze and Ghosez's formula", "known_error": "In our tests on ten bulk crystals with gaps over 1.5 eV in r²SCAN, a main entry was typically 16% from the measured one and 0.6 to 1.3 times it, but three or four times off against films of AlN and GaN, and other entries were rougher."}, "notes": ["r is in Voigt's notation, with x along a, y along b and z normal to both. Symmetry gives the entries that aren't listed, and all change sign in the inverted crystal.", "Each largest value is over all polarisations of the light and directions of the field. The field's sense, which isn't given, is the one that makes r positive, and its parts' signs follow that.", "A field E changes the refractive index n by −n³rE/2.", "The electrons' and the ions' parts are given for the six largest entries only.", "The remaining notes are on the crystal's structure and ground state.", "The gap in r²SCAN is typically 20 to 30% too narrow, by our tests."], "caution": "The crystal's structure or ground state is in some doubt; see the notes after the results.", "structure": {"cell": {"a": 5.28, "b": 6.864, "c": 9.096, "beta": 91.31}, "sites": [["Na", "2a", 0.0142, 0, 0.337], ["Na", "2a", 0.0223, 0.3264, 0.0261], ["Na", "2a", 0.4892, 0.2724, 0.4688], ["Sr", "2a", 0.4704, 0.5969, 0.1803], ["C", "2a", 0.0227, 0.071, 0.6527], ["P", "2a", 0.4909, 0.5555, 0.8256], ["O", "2a", 0.0259, 0.1135, 0.7923], ["O", "2a", 0.187, 0.5735, 0.421], ["O", "2a", 0.2313, 0.0297, 0.5892], ["O", "2a", 0.357, 0.9438, 0.0544], ["O", "2a", 0.2223, 0.5892, 0.8832], ["O", "2a", 0.4734, 0.4264, 0.6871], ["O", "2a", 0.3677, 0.2452, 0.2134]], "relaxed_in": "r²SCAN", "starting_structure": "a calculated one from the Materials Project"}, "values": {"largest_r_pm_per_V": 1.26, "largest_n3r_pm_per_V": 4.55, "largest_n3r_over_the_permittivity_along_the_field_pm_per_V": 0.46, "of_the_largest_r": {"light_polarised": "along b", "field": "along b", "electrons_part_pm_per_V": -0.19, "ions_part_pm_per_V": 1.46, "clamped_permittivity_along_the_field": 10.9, "vibrations_that_give_most": [{"frequency_cm-1": 51, "part_pm_per_V": 1.1, "kinetic_energy": "58% on O and 27% on Na"}, {"frequency_cm-1": 116, "part_pm_per_V": 0.47, "kinetic_energy": "58% on Na and 31% on O"}]}, "of_the_largest_n3r_over_the_permittivity": {"light_polarised": "at θ = 64° from z and φ = 66° from x", "field": "at θ = 57° from z and φ = −46° from x", "refractive_index": 1.543, "r_pm_per_V": 1.11, "electrons_part_pm_per_V": -0.18, "ions_part_pm_per_V": 1.29, "clamped_permittivity_along_the_field": 8.8, "vibrations_that_give_most": [{"frequency_cm-1": 51, "part_pm_per_V": 0.33, "kinetic_energy": "58% on O and 27% on Na"}, {"frequency_cm-1": 132, "part_pm_per_V": 0.32, "kinetic_energy": "51% on O and 37% on Na"}]}, "r_pm_per_V": {"r22": 1.26, "r41": -0.45, "r32": 0.43, "r61": -0.41, "r63": -0.3, "r52": 0.27, "r43": -0.18, "r12": -0.07}, "electrons_parts_pm_per_V": {"r22": -0.19, "r41": 0.02, "r32": 0.22, "r61": 0.09, "r63": 0.02, "r52": 0.02}, "ions_parts_pm_per_V": {"r22": 1.46, "r41": -0.47, "r32": 0.21, "r61": -0.51, "r63": -0.32, "r52": 0.25}, "refractive_indices_for_light_polarised": {"along b": 1.533, "at θ = 7° from z and φ = 0° from x": 1.562, "at θ = 83° from z and φ = 180° from x": 1.57}}, "measured": ["Measured: refractive index 1.52 (crawfordite, at 589 nm, least principal value).", "Measured: refractive index 1.52 (crawfordite, at 589 nm, least principal value, natural sample, about 0.81 Sr per formula).", "Measured: refractive index 1.565 (crawfordite, at 589 nm, greatest principal value, natural sample, about 0.81 Sr per formula)."], "ground_state": {"method": "r²SCAN", "program": "dft", "energy_above_hull_meV_per_atom": 10, "magnetic_order": "none"}, "notes_on_the_results": {"notes": ["The electrons' response keeps r²SCAN's own gap, which is about 5.1 eV on its k-mesh, though a mesh can miss the band edges. The cell is clamped, as above its acoustic resonances, so the part that a piezoelectric strain adds is left out.", "An assumed error of 0.06 eV/Å² in the force constants could change the largest r by about 0.47 pm/V.", "The product n³r is largest for about the same light and field as r.", "An assumed error of 0.06 eV/Å² in the force constants could change the r in the largest n³r over the permittivity by about 0.25 pm/V.", "The remaining notes are on the crystal's structure and ground state.", "The crystal's relaxation moved far from the starting structure.", "Learned potentials relaxed some other structures of this formula and put them higher, and DFT didn't calculate them, so one may still be lower."]}, "run_times": {"this_property": ["r²SCAN DFPT Raman tensors and χ⁽²⁾ with their ground state (26 atoms, 18 k-points, 36-point k-mesh for the density and further k-points of its own for the field's response): 90 s on 16 vCPUs (AMD EPYC).", "r²SCAN DFPT Γ-point phonons, permittivity and Born charges with their ground state (26 atoms, 36 k-points, further k-points of its own for the field's response): 59 s on 16 vCPUs (AMD EPYC).", "Together these used 40 vCPU-minutes."]}}